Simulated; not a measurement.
{"formula": "Sc3Te4", "space_group": "C2/m", "property": "phonon-limited electrical resistivity", "method": {"name": "An attempt at harmonic phonons and their coupling to each spin's electrons by linear response in PBEsol, without spin–orbit coupling", "program": "dft", "known_error": "It leaves out magnons and disorder of the spins, and in our tests it gave 0.24 to 0.79 times the measured resistivities of seven magnets that are ordered at 300 K, and Fe's current a polarisation of 21%, against 77% measured in a film (arXiv:2412.20531)."}, "notes": ["It's in PBEsol since we don't run r²SCAN's linear response on magnets."], "caution": "The crystal's structure or ground state is in some doubt; see the notes after the results.", "structure": {"cell": {"a": 15.221, "b": 4.114, "c": 7.209, "beta": 117.87}, "sites": [["Sc", "2a", 0, 0, 0], ["Sc", "4i", 0.254, 0, 0.2735], ["Te", "4i", 0.1182, 0, 0.4528], ["Te", "4i", 0.3709, 0, 0.0373]], "relaxed_in": "r²SCAN+rVV10", "starting_structure": "a calculated one from the Alexandria database"}, "values": {"resistivity_300K_microohm_cm": null}, "ground_state": {"method": "r²SCAN+rVV10", "program": "dft", "energy_above_hull_meV_per_atom": 5, "magnetic_order": "antiferromagnetic", "kind_of_order_is_decided_in_this_method": false}, "notes_on_the_results": {"notes": ["No value is given. PBEsol loses its moments, so the response would be of another state than the ground state's. Either state may be the real one.", "The remaining notes are on the crystal's structure and ground state.", "The crystal lies 5 meV per atom above another structure of this formula, one built by analogy with a form of Y₃Te₄, in space group Pbam.", "The magnetic order is undecided, since the lowest states are too close to rank with confidence. DFT often gives a metal weak moments that the real one lacks, so this one's may not be real."]}, "run_times": {"this_property": ["PBEsol single point (14 atoms, 36 k-points, spin-polarised): 12 s on 4 vCPUs (Intel Xeon).", "PBEsol single point, 2 runs (14 atoms, 225 k-points): 20 s and 22 s (spin-polarised) on 16 vCPUs (Intel Xeon).", "PBEsol relaxation (14 atoms, 108 k-points, 5 steps): 10 s on 16 vCPUs (AMD EPYC).", "Together these used 15 vCPU-minutes."]}}